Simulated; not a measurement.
{"formula": "SnS2", "space_group": "P-3m1", "property": "point defect", "of": {"defect": "interstitial Sn"}, "method": {"name": "HSE06 supercell at one k-point, with the atoms held where r²SCAN+rVV10 left them after a search in PBEsol, and corrected for its size", "program": "VASP 6.6.1, with our DFT code for the band gap and the permittivities, and pydefect 0.10.1 for the correction", "known_error": "This sort of defect wasn't checked systematically, but donors' levels deeper than 0.1 eV were 0.3 eV from measured ones on average, and anion vacancies' 0.5 eV."}, "notes": ["Charges from +4 to 0 were calculated, in a supercell of 54 atoms whose images lie 11.0 Å apart. There, at one mean-value k-point, away from Γ, VASP relaxed 21 defect structures with PBEsol, and then, with r²SCAN+rVV10, the best at each charge that the defect held. A relaxation stops, often at its first step in the second functional, once it is predicted to gain under 4 meV more in the first or 8 meV in the second, and that gain is counted. One that runs out of steps may have up to 50 meV left. The size correction (after Kumagai and Oba) uses a static permittivity of 5.6 to 17.0 by axis.", "VASP then ran HSE06 on four of the defect's structures and on the perfect cell, with the atoms held. Those are the states that were stable in r²SCAN or might become so, and the hybrid hasn't tested any other charge. The valence-band top is the perfect cell's highest level, moved by r²SCAN's step from its k-point to the true top, and the gap of 2.3 eV is HSE06's by our DFT code. These values leave out spin–orbit coupling, which hardly changes the ground state's gap.", "Only the nearest neighbours are listed, so longer bonds may be left out.", "The remaining notes are on the crystal's structure and ground state.", "The gap in r²SCAN+rVV10 is typically 20 to 30% too narrow, by our tests."], "caution": "Some of these results are doubtful; see the notes after them.", "values": {"host_band_gap_eV": 2.32, "stable_charges": [4, 2, 0], "further_charges_may_be_stable": true, "transition_levels": [{"charges": "+4/+2", "above_valence_band_eV": 1.05, "below_conduction_band_eV": 1.27}, {"charges": "+2/0", "above_valence_band_eV": 2.0, "below_conduction_band_eV": 0.32}]}, "structure": {"cell": {"a": 3.661, "c": 5.965}, "sites": [["Sn", "1a", 0, 0, 0], ["S", "2d", "1/3", "2/3", 0.2455]], "relaxed_in": "r²SCAN+rVV10", "starting_structure": "a measured one from the Crystallography Open Database"}, "ground_state": {"method": "r²SCAN+rVV10", "program": "our DFT code", "energy_above_hull_meV_per_atom": 0, "magnetic_order": "none"}, "notes_on_the_results": {"notes": ["As the Fermi level rises through the gap, the defect's charge goes from +4 to +2, then 0. (+4/+2) lies 1.05 eV above the valence-band top and 1.27 eV below the conduction-band bottom. It takes more than one electron at once, but there the charge +3 lies 0.04 eV higher, so near that a negative U isn't shown. (+2/0) lies 2.00 eV above the valence-band top and 0.32 eV below the conduction-band bottom. It takes more than one electron at once (negative U), and there the charge +1 lies 0.15 eV higher by a hydrogen-like estimate. No negative state was found to be stable in the gap.", "Counting from the valence-band top, the study from r²SCAN+rVV10's energies, in the same gap, has (+4/+3) at 1.03 eV; (+3/+2) at 1.07 eV; (+2/0) at 1.95 eV.", "At a charge of +2, it has 6 S at 2.71 Å. At a charge of 0, it has 6 S at 2.66 to 3.00 Å and 1 Sn at 2.97 Å. At a charge of +4, it has 6 S at 2.57 Å.", "No run was made at a negative charge, since the search stops where PBEsol shows no level of the defect's own for more electrons, so such a state isn't ruled out."]}, "run_times": {"this_property": ["Our DFT code, r²SCAN single point, 2 runs (3 atoms): 3 s (196 k-points) and 4 s (700 k-points) on 4 vCPUs.", "Our DFT code, r²SCAN single point with band energies, 4 runs (3 atoms): from 3 s (196 k-points, bands at 32 k-points) to 7 s (288 k-points, bands at 4 k-points) on 4 vCPUs, summing to 18 s.", "Our DFT code, HSE06 single point with band energies (3 atoms, 196 k-points, bands at 3 k-points): 13 s on 16 vCPUs (AMD EPYC).", "Our DFT code, r²SCAN DFPT Γ-point phonons, permittivity and Born charges with their ground state (3 atoms, 243 k-points, further k-points of its own for the field's response): 20 s on 4 vCPUs (AMD EPYC).", "pydefect, finite-size charge corrections, 22 runs: 2 to 3 s each on 4 vCPUs, summing to 54 s.", "Its runs, timed or not, include those on the perfect crystal, and the semilocal search for the defect's structures."]}}